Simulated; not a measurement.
{"formula": "YScRu", "space_group": "P-62m", "property": "relaxed structure and formation energy", "method": {"name": "r²SCAN", "program": "dft", "known_error": "On alloys and other crystals with few anions or none in our tests, it missed measured formation enthalpies by 0.05 eV per atom and volumes by 1.5% on average. Its competing phases and elements may have used any of our builds. Put on one zero, their energies agreed within 0.13 meV per atom in nine of ten, but about one magnetic run in fifty ended in another state."}, "notes": ["A learned potential took the relaxation's first steps, and DFT finished it. No distortion of lower symmetry was looked for, except any that an order of spins or orbitals brings, so the crystal may be unstable against one.", "The hull is built from a list of measured and predicted phases of these elements, in the same method. Most of those were relaxed by a learned potential and then loosely by DFT, which in a few left the potential's cell as it was.", "In our tests the cohesive energies of 22 transition metals missed by 0.4 eV per atom on average, and a compound carries its elements' errors in proportion.", "The states at the Fermi level are averaged over about 0.1 eV.", "A label such as Ru1 counts that element's sites, in the structure's order.", "The formation energy is relative to hcp Y (ferromagnetic in r²SCAN, unlike the real metal; the moments lower that metal by about 40 meV per Y atom), hcp Sc (ferromagnetic in r²SCAN, unlike the real metal; the moments lower that metal by about 40 meV per Sc atom) and hcp Ru.", "Our list of phases has no other structure of this formula, so none was compared."], "structure": {"cell": {"a": 7.342, "c": 4.139}, "sites": [["Y", "3f", 0.4167, 0, 0], ["Sc", "3g", 0.7503, 0, 0.5], ["Ru", "1a", 0, 0, 0], ["Ru", "2d", "1/3", "2/3", 0.5]], "relaxed_in": "r²SCAN", "before_relaxation": {"source": "a calculated one from the Alexandria database", "space_group": "P-62m", "cell": {"a": 7.348, "c": 4.17}, "sites": [["Y", "3f", 0.4148, 0, 0], ["Sc", "3g", 0.7495, 0, 0.5], ["Ru", "1a", 0, 0, 0], ["Ru", "2d", "1/3", "2/3", 0.5]]}}, "values": {"formation_energy_eV_per_atom": -0.4, "energy_above_hull_meV_per_atom": 44, "cohesive_energy_eV_per_atom": 5.21, "band_gap_eV": 0.0, "states_at_fermi_level_per_eV_per_atom": 0.24, "unenhanced_sommerfeld_coefficient_mJ_per_K2_per_mol_of_atoms": 0.57, "density_g_per_cm3": 6.06, "volume_Å3_per_atom": 21.47, "magnetic_order": "none", "dimensions_of_bonding": 3, "is_polar": false, "nearest_neighbours_Å": {"Sc–Ru": 2.76, "Y–Ru": 3.02}, "neighbours": {"Y": "5 Ru (4 at 3.02 and 1 at 3.06 Å) and 6 Sc (2 at 3.21 and 4 at 3.38 Å)", "Sc": "4 Ru (2 at 2.76 and 2 at 2.81 Å), 2 Sc at 3.18 Å and 6 Y (2 at 3.21 and 4 at 3.38 Å)", "Ru1": "6 Sc at 2.76 Å and 3 Y at 3.06 Å", "Ru2": "3 Sc at 2.81 Å and 6 Y at 3.02 Å"}, "shortest_distances_of_other_pairs_Å": {"Y–Y": 3.82}, "lowest_mixture_of_other_formulas": [{"formula": "Sc3Ru2", "space_group": "I4/mmm", "share_of_atoms": 0.556, "formation_energy_eV_per_atom": -0.564, "structure_is_by_analogy": true}, {"formula": "Y3Ru", "space_group": "Pnma", "share_of_atoms": 0.444, "formation_energy_eV_per_atom": -0.293, "structure_is_from": "the Materials Project"}], "energy_above_that_mixture_meV_per_atom": 44}, "notes_on_the_results": {"notes": ["The relaxed crystal is itself among the listed phases, one from Alexandria.", "No lower state came from starting with parallel spins.", "It has no gap, as the valence and conduction bands overlap, by at least 0.43 eV."]}, "run_times": {"relaxation_and_ground_state": ["The learned potential PET-MAD, first guess at the structure, which DFT may not use (9 atoms): 16 s on 4 vCPUs (AMD EPYC).", "r²SCAN single point, 5 runs (9 atoms): from 11 s (225 k-points, light settings) to 23 s (588 k-points) on 4 vCPUs (AMD EPYC), summing to 98 s.", "r²SCAN relaxation (9 atoms, 225 k-points, 4 steps): 21 s on 4 vCPUs (AMD EPYC).", "r²SCAN single point with band energies, 2 runs (9 atoms, 270 k-points): 12 s (bands at 120 k-points) and 25 s (bands at 331 k-points) on 16 vCPUs (AMD EPYC).", "r²SCAN single point with band energies, 2 runs (9 atoms, 270 k-points): 16 s (bands at 9 k-points) and 17 s (bands at 6 k-points) on 4 vCPUs (AMD EPYC).", "Together these used 21 vCPU-minutes."]}}